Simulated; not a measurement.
{"formula": "CuIn2Te4", "space_group": "C2/m", "property": "orbital make-up of the electronic states", "method": {"name": "r²SCAN+rVV10, with Löwdin's projections of the states", "program": "our DFT code", "known_error": "In our tests on 61 crystals, our DFT code and VASP agreed within 0.05 eV on a centre and 1 point on a share nine times in ten, but another choice of orbitals often changes a share by 10 to 60% of itself, and typically moves a centre by 0.1 eV, or by 0.3 for an early metal's d and 0.7 for a metal's p."}, "notes": ["Our DFT code projects the states on free atoms' orbitals, made orthogonal by Löwdin's method, and our own script averages over energy, so counts and shares are approximate.", "A shell's centre is the mean energy of the middle 80% of its filled states, over all its element's atoms, and its marks are the means around their 10% and 90% points. Its count includes its share of the bonds, so a formally empty shell has one too.", "Energies are from the Fermi level, and states are counted down to −12 eV, or −17 for In 5s, In 5p, Te 5s and Te 5p. A shell may have gaps between its marks, so its centre is a mean and needn't be a level. Weight in a distant band can pull a mark far out, and the centre too.", "Densities of states are of both spins, and are converged to about 5%, except beside narrow peaks and in dips. Those at the Fermi level are averaged over about 0.1 eV, so beside a steep edge they take in its tail.", "The rest of the states lies in shells that aren't named, such as most elements' outer s, or in no orbital, as between the atoms. Most metals' empty p shells aren't projected on, so their neighbours' counts and shares take in part of that weight.", "These states are calculated without spin–orbit coupling, which would split In 5p and Te 5p."], "values": {"filled_shells": {"Cu 3d": {"electrons_per_atom": 9.7, "centre_eV": -2.81, "lower_mark_eV": -3.8, "upper_mark_eV": -1.8}, "In 5s": {"electrons_per_atom": 1.2, "centre_eV": -6.13, "lower_mark_eV": -11.1, "upper_mark_eV": -2.8}, "In 5p": {"electrons_per_atom": 1.7, "centre_eV": null, "lower_mark_eV": null, "upper_mark_eV": -1.6}, "Te 5s": {"electrons_per_atom": 1.8, "centre_eV": -11.4, "lower_mark_eV": -12.5, "upper_mark_eV": -7.0}, "Te 5p": {"electrons_per_atom": 4.3, "centre_eV": -3.02, "lower_mark_eV": -5.7, "upper_mark_eV": -1.1}}, "states_at_the_fermi_level_per_eV_per_atom": 0.2, "mean_states_per_eV_per_atom_in_ranges_from_the_fermi_level": {"−1.5 to 0 eV": 0.41, "−0.3 to 0 eV": 0.22, "0 to 0.3 eV": 0.25, "0 to 1.5 eV": 0.29}, "shares_at_the_fermi_level_percent": {"Te 5p": 67, "Cu 3d": 16, "In 5s": 5, "In 5p": 5, "Te 5s": 4, "the rest": 3}, "states_at_the_fermi_level_per_eV_per_atom_of_its_element": {"Cu 3d": 0.22, "In 5s": 0.034, "In 5p": 0.032, "Te 5s": 0.012, "Te 5p": 0.23}}, "structure": {"cell": {"a": 13.455, "b": 4.137, "c": 7.637, "beta": 102.58}, "sites": [["Cu", "2a", 0, 0, 0], ["In", "4i", 0.3129, 0, 0.3449], ["Te", "4i", 0.1095, 0, 0.4051], ["Te", "4i", 0.377, 0, 0.0228]], "relaxed_in": "r²SCAN+rVV10", "starting_structure": "a calculated one from the Alexandria database"}, "ground_state": {"method": "r²SCAN+rVV10", "program": "our DFT code", "energy_above_hull_meV_per_atom": 87, "magnetic_order": "none"}, "notes_on_the_results": {"notes": ["Part of In 5p lies far down, among the s bands, which pull its lower mark down to −11.9 eV, and can pull its centre too, which comes out at −5.15 eV, so neither is given as a value.", "Within 1.5 eV of the Fermi level the density of states, per eV and atom and averaged over about 0.1 eV, is highest (1.04) at −1.45 eV. Within 1.5 eV of the Fermi level it is lowest (0.19) at −0.05 eV."]}, "run_times": {"this_property": ["Our DFT code, r²SCAN+rVV10 single point with density of states (7 atoms, 405 k-points, 2,601-point k-mesh for the density of states): 50 s on 16 vCPUs (AMD EPYC)."]}}